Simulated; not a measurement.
{"formula": "C10H12IN3O", "space_group": "P-1", "property": "Bader charges", "method": {"name": "r²SCAN+rVV10, with Bader's analysis of the density", "program": "our DFT code", "known_error": "In our tests on over 100 crystals, our DFT code's and VASP's mean charges of an element differed by 0.01 e in the median, and by about 0.3 e at most, in perchlorates, where our DFT code's match a calculation with all the electrons."}, "notes": ["Sites are numbered by element in the order of the structure's list, and are given only where an element's atoms differ by 0.05 e or more.", "A Bader charge is not an oxidation state: in a salt it's usually smaller, and in an alloy it also counts how the atoms share the space.", "Our own script averages the atoms' charges, and gives any maximum of the density on a bond between two like atoms of a non-metal or metalloid to those atoms.", "The values leave out spin–orbit coupling.", "The remaining notes are on the crystal's structure and ground state.", "In a crystal of molecules, the gap in r²SCAN+rVV10 was typically 35 to 45% narrower than by G₀W₀ in our tests.", "With spin–orbit coupling a gap in r²SCAN+rVV10 is usually too narrow, so it needn't be nearer the real one than the gap without."], "values": {"mean_charges_e": {"C": 0.3, "H": 0.25, "O": -1.25, "N": -1.36, "I": -0.7}, "charges_of_unlike_sites_e": {"C1": -0.03, "C2": -0.02, "C3": -0.03, "C4": 0.53, "C5": 1.01, "C6": 1.06, "C7": 0.02, "C8": -0.02, "C9": 0.42, "C10": 0.03, "H1": 0.58, "H2": 0.09, "H3": 0.08, "H4": 0.08, "H5": 0.07, "H6": 0.55, "H7": 0.59, "H8": 0.53, "H9": 0.1, "H10": 0.11, "H11": 0.13, "H12": 0.12, "N1": -1.32, "N2": -1.38, "N3": -1.37}, "mean_basin_volumes_Å3": {"C": 10.1, "H": 5.1, "O": 19.9, "N": 13.7, "I": 52.0}}, "structure": {"cell": {"a": 7.206, "b": 8.804, "c": 9.414, "alpha": 104.17, "beta": 106.82, "gamma": 92.13}, "sites": [["C", "2i", 0.101, 0.331, 0.2933], ["C", "2i", 0.1201, 0.215, 0.1692], ["C", "2i", 0.1337, 0.2995, 0.4346], ["C", "2i", 0.1714, 0.0712, 0.1929], ["C", "2i", 0.1827, 0.1494, 0.4462], ["C", "2i", 0.271, 0.9837, 0.6263], ["C", "2i", 0.3031, 0.9738, 0.7782], ["C", "2i", 0.3616, 0.8384, 0.8157], ["C", "2i", 0.3599, 0.725, 0.5582], ["C", "2i", 0.3906, 0.7106, 0.7042], ["H", "2i", -0.0069, 0.3365, 0.8272], ["H", "2i", 0.0601, 0.4446, 0.278], ["H", "2i", 0.0965, 0.2375, 0.0577], ["H", "2i", 0.1214, 0.3856, 0.5349], ["H", "2i", 0.1902, 0.9763, 0.1015], ["H", "2i", 0.1896, 0.2025, 0.674], ["H", "2i", 0.2074, 0.4158, 0.8948], ["H", "2i", 0.2772, 0.8725, 0.4117], ["H", "2i", 0.2793, 0.0746, 0.8608], ["H", "2i", 0.384, 0.8276, 0.9317], ["H", "2i", 0.379, 0.6357, 0.4631], ["H", "2i", 0.4388, 0.6039, 0.7337], ["O", "2i", 0.1198, 0.3348, 0.8085], ["N", "2i", 0.2019, 0.0376, 0.3284], ["N", "2i", 0.2106, 0.1149, 0.5862], ["N", "2i", 0.301, 0.8589, 0.522], ["I", "2i", 0.3405, 0.6443, 0.142]], "relaxed_in": "r²SCAN+rVV10", "starting_structure": "a measured one from the Crystallography Open Database"}, "ground_state": {"method": "r²SCAN+rVV10", "program": "our DFT code", "energy_above_hull_meV_per_atom": 166, "magnetic_order": "none"}, "run_times": {"this_property": ["Our DFT code, r²SCAN+rVV10 single point with Bader charges (54 atoms, 80 k-points): 38 s on 16 vCPUs (Intel Xeon)."]}}